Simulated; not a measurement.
{"formula": "Hf3Co4Si4", "space_group": "Immm", "property": "magnetic ground state among collinear orders", "method": {"name": "r²SCAN", "program": "dft", "known_error": "On metals of V to Ni other than oxides and halides in our tests, it told rightly whether a magnet has a net moment or is an antiferromagnet in 82 of 96, made strong magnets' net moments 14% too large on average, and gave moments to 13 of 22 that have no magnetic order. Its competing phases and elements may have used any of our builds. Put on one zero, their energies agreed within 0.13 meV per atom in nine of ten, but about one magnetic run in fifty ended in another state."}, "notes": ["The moments are spins alone, and a site's is that within a sphere whose radius is about 0.4 of its atom's shortest bond.", "A label such as Hf1 counts that element's sites, in the structure's order.", "The values with spin–orbit coupling rest on a further run, with no atom moved and the spins started along c. All the others leave it out.", "Moments that are too large can reverse the polarisation's sign, as they do in iron.", "r²SCAN puts the magnetic metals Cr, Fe and Co too low in energy beside many of their compounds, so one that has been made can seem unstable, most of all where that element is among its competing phases.", "In our tests r²SCAN made most magnetic metals' net moments too large, a few by over half. A weak moment can be several times too large, and even a large one may not be real."], "caution": "Some of these results are doubtful; see the notes after them.", "values": {"magnetic_order": "ferromagnetic", "kind_of_order_is_decided_in_this_method": true, "net_moment_μB_per_formula_unit": 1.91, "magnetisation_T": 0.15, "site_moments_μB": {"Hf1": -0.08, "Co": 0.56}, "spin_polarisation_at_fermi_level_percent": -1, "with_spin_orbit": {"sizes_of_spin_moments_μB": {"Co": 0.56}, "net_spin_moment_μB_per_formula_unit": 1.88}, "without_it_on_the_same_k_points": {"sizes_of_spin_moments_μB": {"Co": 0.56}, "net_spin_moment_μB_per_formula_unit": 1.9}, "list_of_orders": [{"order": "parallel spins", "energy_meV_per_magnetic_atom": 0}, {"order": "spins opposed in none of the Co–Co pairs at 2.53 Å, all at 2.73 Å and none at 4.41 Å", "energy_meV_per_magnetic_atom": 7.7}, {"order": "spins opposed in all of the Co–Co pairs at 2.53 Å, none at 2.73 Å and all at 4.41 Å", "energy_meV_per_magnetic_atom": 8.2}, {"order": "spins opposed in none of the Co–Co pairs at 2.53 Å, half at 2.73 Å and none at 4.41 Å", "energy_meV_per_magnetic_atom": 8.6}]}, "structure": {"cell": {"a": 3.767, "b": 6.388, "c": 12.539}, "sites": [["Hf", "2a", 0, 0, 0], ["Hf", "4j", 0.5, 0, 0.3721], ["Co", "8l", 0, 0.3019, 0.3241], ["Si", "4h", 0, 0.1955, 0.5], ["Si", "4i", 0, 0, 0.2167]], "relaxed_in": "r²SCAN", "starting_structure": "a calculated one from the Alexandria database"}, "ground_state": {"method": "r²SCAN", "program": "dft", "energy_above_hull_meV_per_atom": 14}, "notes_on_the_results": {"notes": ["By their coarse meshes of k-points, the list's energies can be several meV off.", "The polarisation is averaged over about 0.1 eV, and is negative since it favours the minority spin.", "This is the lowest state found from 18 collinear starts. The list's distances and energies, per Co, are from rougher runs with fewer k-points, on the structure relaxed from parallel spins. With the two compared states relaxed and with the full k-points, the best other state (spins opposed in all of the pairs at 2.53 Å, none at 2.73 Å and all at 4.41 Å) lies 6.1 meV per Co higher. The list leaves out further states, from +8.9 up."]}}